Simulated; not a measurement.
{"material": "amorphous SiO₂/largely crystalline HfO₂ with an oxide layer of 75% Lu and 25% Sn", "family": "dipole layers between amorphous silica and largely crystalline hafnia", "design": {"dopant": "Sn", "codopant": "Lu", "share": 75}, "added_cations_1e14_per_cm2": {"Lu": 5.44, "Sn": 1.81}, "method": "Learned potentials made this structure. NEP89 quenched the two films, and PET-MAD relaxed them, and then, with every mass set to 25 u, melted the middle of the stack at 5000 K, held it at 3200 K for 4.5 ps, cooled it to 1400 K in 9 ps and then to 100 K, and relaxed it. r²SCAN at 500 eV (PAW, Γ point, dipole correction) then relaxed it for up to 12 steps, towards 0.12 eV/Å. Atoms tagged 0 stayed where the potentials put them, and those tagged 2 moved as one body. The undoped stacks' and crystalline oxides' values were calculated beforehand in the DFT code, with the same PAW files. A threshold shift is the vacuum step of a blank, which is the same stack with a layer of HfO₂, less this stack's.", "check_against_measurements": "This method missed its check: for six elements, differences between mean shifts were 0.32 V off, where 0.25 was allowed and predicting no change gives 0.44. That supports a large change's direction, and not its size. The other quantities are unchecked. No measured shift was compared for Lu. No measured shift was compared for Sn.", "limits": "There is no silicon channel, gate metal or fixed charge, and the layer was put at the interface by hand. The potentials have no explicit long-range electrostatics. PET-MAD's energies favour large dipoles more than r²SCAN's do, so it probably exaggerates differences between layers. The slab's free faces can set its gap. The melt's height is fixed by an assumed volume for each oxide, which the added thickness mostly repeats.", "note": "This is one small glass. Its step scatters from glass to glass by 0.6 to 1.2 V, depending on the layer, so only the mean of many is a prediction. A state's shares are as the DFT code divides it among the atoms, and another division would give other shares.", "zero_of_the_shifts": "The blank only adds HfO₂ to HfO₂, which should shift nothing, yet its vacuum step lies 0.26 ± 0.05 V from that of the stack with no layer, for an unknown cause. So the zero of these shifts is unsure by about that much, and those from the blank were mostly more negative than the measured ones.", "threshold_shift_of_all_cells_V": {"mean": -0.332, "standard_error": 0.072, "cells": 120, "mean_from_the_stack_with_no_layer": -0.061}, "r2SCAN": {"vacuum_step_hafnia_less_silica_eV": -0.038, "slab_gap_eV": 1.556, "highest_filled_state_shares": {"Si": 0.0, "O": 0.95, "Hf": 0.05, "Sn": 0.0, "Lu": 0.0}, "lowest_empty_state_shares": {"Si": 0.02, "O": 0.51, "Hf": 0.02, "Sn": 0.43, "Lu": 0.02}, "threshold_shift_V": -1.202, "largest_force_left_eV_per_angstrom": 0.881, "dopants": {"Lu": {"effective_coordination_number": 4.8, "oxygen_bond_angstrom": 2.211, "share_of_its_oxygens_on_Si": 0.65, "share_of_its_oxygens_on_Hf": 0.26}, "Sn": {"effective_coordination_number": 4.41, "oxygen_bond_angstrom": 2.009, "share_of_its_oxygens_on_Si": 0.67, "share_of_its_oxygens_on_Hf": 0.22}}, "Si_O_Si_bridges": 39, "oxygens_on_one_Si": 18, "O_O_bonds": 0}, "structure_from_the_learned_potentials": {"cell_angstrom": [10.5, 10.5, 29.0], "elements": "Si Si O O O O Si Si O Si Si Si O O Si O O O O O Si Si Si O Si Si O O Si Si O Si O O O O O Si Si O O O O O O O O O O O Si O Si O O O Si O O O Si O O O O O O O O Si Si O O O O O Hf Hf Hf O O O Hf O O O O O Hf O Hf O Hf O O O O Hf O O Hf O Hf Hf Hf O O Hf Hf O Hf O O O O O Hf O O O O O Hf Hf Hf O Hf O Hf O O O O O O Hf O O O O O Hf O Hf Sn O O Lu O Lu Lu O Lu O O O O Lu O Lu O O O O Sn", "tags": "111011101000100000101010100111110001000011100110010010100101111001100101112111111212122221212121122212221112112222121112212121122211112222221121111111111111111111111", "positions_angstrom": [[0.394, 1.597, 10.383], [8.103, 1.104, 9.092], [1.502, 5.814, 9.541], [2.651, 1.291, 7.107], [7.964, 0.601, 14.529], [3.678, 9.64, 13.334], [3.89, 8.676, 12.046], [8.625, 1.405, 5.998], [5.387, 4.096, 9.831], [2.862, 2.906, 7.038], [1.826, 6.92, 8.39], [10.411, 3.842, 5.948], [5.431, 8.802, 11.518], [6.499, 3.457, 7.271], [7.624, 4.631, 7.315], [4.256, 3.054, 6.116], [7.015, 5.874, 6.491], [8.949, 10.359, 5.575], [3.405, 7.185, 12.227], [7.37, 8.236, 5.449], [7.018, 1.792, 13.775], [3.783, 0.12, 7.145], [3.941, 3.348, 9.965], [3.461, 9.398, 6.114], [6.963, 8.317, 11.584], [7.291, 8.768, 8.656], [8.755, 1.414, 7.641], [5.791, 1.052, 13.059], [7.83, 6.03, 15.177], [6.997, 3.958, 9.932], [8.237, 2.226, 12.756], [1.361, 4.522, 10.527], [2.096, 7.242, 5.244], [6.136, 8.044, 7.766], [7.091, 1.838, 5.512], [2.972, 4.323, 10.885], [9.135, 4.276, 6.861], [0.604, 6.722, 5.732], [6.324, 7.329, 6.302], [3.176, 3.6, 8.496], [3.919, 1.975, 10.745], [7.888, 9.329, 12.416], [7.349, 2.396, 9.687], [7.843, 4.937, 8.879], [9.776, 2.42, 5.366], [7.517, 8.064, 10.066], [1.607, 8.43, 9.006], [1.421, 3.504, 6.531], [3.222, 7.095, 7.567], [3.412, 3.656, 16.742], [3.409, 7.758, 6.089], [8.639, 8.682, 7.696], [6.849, 5.32, 12.635], [4.869, 7.239, 5.58], [3.007, 9.509, 10.98], [10.0, 7.893, 5.467], [8.78, 8.806, 6.048], [1.425, 0.556, 9.667], [7.026, 10.352, 8.903], [5.362, 4.997, 13.122], [2.214, 6.864, 15.87], [3.094, 5.818, 14.987], [0.674, 3.16, 9.861], [5.224, 0.85, 6.92], [3.758, 9.966, 8.606], [0.348, 1.738, 11.997], [3.339, 3.268, 13.872], [0.204, 5.249, 5.111], [0.657, 6.54, 7.349], [2.413, 9.752, 9.546], [5.748, 2.313, 6.399], [9.404, 0.899, 10.065], [6.452, 6.042, 20.224], [6.271, 9.271, 20.198], [7.943, 2.474, 23.884], [6.112, 7.671, 18.056], [5.437, 4.275, 19.824], [2.694, 4.582, 18.302], [5.036, 7.596, 19.735], [3.354, 8.446, 19.336], [0.756, 9.492, 12.796], [2.693, 5.978, 23.877], [1.516, 7.812, 19.221], [10.384, 2.476, 23.826], [8.868, 5.868, 16.433], [7.945, 5.972, 23.878], [2.686, 9.477, 23.881], [10.338, 7.729, 21.87], [9.089, 7.726, 23.456], [0.888, 3.92, 17.977], [6.502, 9.473, 22.356], [6.262, 2.422, 20.291], [9.09, 0.723, 23.458], [8.162, 7.578, 14.792], [7.616, 4.22, 22.067], [0.655, 6.895, 15.391], [8.842, 0.298, 18.55], [3.836, 0.725, 23.456], [5.089, 0.724, 21.872], [7.618, 0.721, 22.07], [9.324, 0.822, 16.302], [5.089, 7.723, 21.869], [3.837, 7.726, 23.453], [3.839, 4.226, 23.458], [0.657, 0.857, 19.35], [2.337, 6.426, 17.461], [8.193, 2.319, 16.794], [1.253, 5.978, 22.35], [7.384, 9.37, 18.417], [4.083, 5.713, 19.358], [6.503, 5.972, 22.355], [7.617, 7.725, 22.068], [5.089, 4.224, 21.873], [10.34, 0.725, 21.871], [7.995, 9.594, 16.469], [10.386, 5.978, 23.823], [9.728, 7.985, 16.343], [2.481, 0.884, 14.779], [1.208, 2.534, 20.297], [2.367, 7.729, 22.062], [2.368, 0.728, 22.065], [2.72, 0.677, 19.068], [6.502, 2.471, 22.356], [7.605, 2.142, 18.612], [1.25, 9.478, 22.351], [0.597, 8.504, 17.673], [4.495, 1.103, 19.662], [10.381, 9.478, 23.826], [1.253, 2.477, 22.353], [2.692, 2.477, 23.882], [0.938, 9.506, 20.213], [6.011, 0.674, 18.357], [10.318, 9.726, 15.235], [9.248, 2.525, 19.618], [5.128, 9.473, 23.824], [9.09, 4.222, 23.454], [5.134, 2.473, 23.83], [5.135, 5.977, 23.829], [7.938, 9.474, 23.889], [2.368, 4.227, 22.067], [1.239, 5.892, 20.065], [10.361, 4.184, 19.71], [10.339, 4.223, 21.868], [7.535, 6.028, 18.045], [6.728, 9.258, 14.666], [8.041, 5.08, 13.821], [6.41, 2.87, 14.777], [1.738, 2.408, 15.936], [2.764, 8.381, 15.672], [4.904, 4.21, 15.243], [9.528, 0.104, 12.939], [3.908, 3.04, 19.339], [9.859, 3.439, 13.173], [8.633, 7.796, 18.209], [0.777, 4.762, 12.018], [10.346, 2.312, 14.876], [8.894, 5.316, 19.229], [3.119, 5.272, 12.932], [0.579, 1.173, 17.332], [3.771, 1.387, 12.886], [7.452, 4.457, 11.398], [6.977, 6.872, 12.286], [6.642, 4.085, 18.251], [6.423, 5.742, 15.916], [1.847, 9.555, 14.399]]}, "structure_after_r2SCAN": {"cell_angstrom": [10.5, 10.5, 29.0], "elements": "Si Si O O O O Si Si O Si Si Si O O Si O O O O O Si Si Si O Si Si O O Si Si O Si O O O O O Si Si O O O O O O O O O O O Si O Si O O O Si O O O Si O O O O O O O O Si Si O O O O O Hf Hf Hf O O O Hf O O O O O Hf O Hf O Hf O O O O Hf O O Hf O Hf Hf Hf O O Hf Hf O Hf O O O O O Hf O O O O O Hf Hf Hf O Hf O Hf O O O O O O Hf O O O O O Hf O Hf Sn O O Lu O Lu Lu O Lu O O O O Lu O Lu O O O O Sn", "tags": "111011101000100000101010100111110001000011100110010010100101111001100101112111111212122221212121122212221112112222121112212121122211112222221121111111111111111111111", "positions_angstrom": [[0.406, 1.58, 10.322], [8.102, 1.1, 9.081], [1.523, 5.787, 9.522], [2.651, 1.291, 7.107], [8.284, 0.577, 14.485], [3.877, 9.454, 13.408], [3.976, 8.604, 12.02], [8.625, 1.405, 5.998], [5.391, 4.119, 9.821], [2.862, 2.906, 7.038], [1.826, 6.92, 8.39], [10.411, 3.842, 5.948], [5.525, 8.814, 11.504], [6.499, 3.457, 7.271], [7.624, 4.631, 7.315], [4.256, 3.054, 6.116], [7.015, 5.874, 6.491], [8.949, 10.359, 5.575], [3.5, 7.104, 12.111], [7.37, 8.236, 5.449], [7.176, 1.688, 13.844], [3.783, 0.12, 7.145], [3.969, 3.328, 9.97], [3.461, 9.398, 6.114], [7.022, 8.236, 11.542], [7.291, 8.768, 8.656], [8.755, 1.414, 7.641], [6.054, 0.519, 13.444], [7.711, 6.034, 15.143], [7.001, 3.951, 9.911], [8.187, 2.22, 12.718], [1.358, 4.494, 10.487], [2.096, 7.242, 5.244], [6.136, 8.044, 7.766], [7.091, 1.838, 5.512], [2.954, 4.26, 10.88], [9.135, 4.276, 6.861], [0.604, 6.722, 5.732], [6.324, 7.329, 6.302], [3.176, 3.6, 8.496], [4.063, 1.991, 10.838], [7.962, 9.208, 12.484], [7.342, 2.386, 9.679], [7.843, 4.937, 8.879], [9.776, 2.42, 5.366], [7.62, 8.071, 10.056], [1.64, 8.405, 9.08], [1.421, 3.504, 6.531], [3.222, 7.095, 7.567], [3.486, 3.542, 16.802], [3.409, 7.758, 6.089], [8.639, 8.682, 7.696], [6.84, 5.249, 12.603], [4.869, 7.239, 5.58], [3.098, 9.541, 11.028], [10.0, 7.893, 5.467], [8.78, 8.806, 6.048], [1.467, 0.53, 9.687], [7.026, 10.352, 8.903], [5.364, 4.878, 13.078], [2.37, 6.677, 15.946], [3.263, 5.718, 14.982], [0.671, 3.137, 9.807], [5.224, 0.85, 6.92], [3.758, 9.966, 8.606], [0.394, 1.712, 11.939], [3.342, 3.158, 13.912], [0.204, 5.249, 5.111], [0.657, 6.54, 7.349], [2.459, 9.73, 9.584], [5.748, 2.313, 6.399], [9.425, 0.887, 10.025], [6.636, 5.972, 20.126], [6.147, 9.381, 20.035], [8.144, 2.392, 23.822], [6.126, 7.571, 18.053], [5.595, 4.184, 19.784], [2.768, 4.368, 18.466], [5.074, 7.476, 19.724], [3.402, 8.252, 19.242], [0.986, 9.377, 12.927], [2.894, 5.896, 23.816], [1.598, 7.606, 19.251], [10.585, 2.394, 23.765], [8.851, 5.866, 16.283], [8.146, 5.89, 23.817], [2.887, 9.395, 23.82], [10.539, 7.647, 21.808], [9.29, 7.643, 23.395], [0.955, 3.801, 17.919], [6.703, 9.391, 22.295], [6.462, 2.342, 20.207], [9.291, 0.64, 23.397], [7.925, 7.614, 14.73], [7.816, 4.138, 22.006], [0.84, 6.686, 15.356], [8.756, 0.259, 18.155], [4.037, 0.643, 23.395], [5.289, 0.642, 21.81], [7.818, 0.639, 22.009], [9.474, 0.787, 16.337], [5.29, 7.641, 21.808], [4.037, 7.644, 23.392], [4.04, 4.144, 23.397], [1.185, 0.719, 19.252], [2.443, 6.203, 17.5], [8.425, 2.389, 16.594], [1.454, 5.896, 22.289], [7.171, 9.393, 18.172], [4.202, 5.586, 19.382], [6.704, 5.89, 22.294], [7.817, 7.643, 22.007], [5.289, 4.142, 21.812], [10.541, 0.643, 21.809], [7.117, 9.798, 16.235], [10.586, 5.895, 23.762], [9.931, 7.788, 16.294], [2.61, 0.766, 14.778], [1.377, 2.488, 20.172], [2.567, 7.647, 22.001], [2.569, 0.646, 22.004], [3.066, 0.516, 19.003], [6.703, 2.389, 22.295], [7.68, 2.169, 18.393], [1.451, 9.396, 22.29], [0.697, 8.26, 17.66], [4.826, 0.962, 19.708], [10.581, 9.396, 23.765], [1.454, 2.395, 22.292], [2.892, 2.395, 23.821], [1.143, 9.398, 20.139], [6.078, 0.773, 18.199], [10.24, 9.547, 15.282], [9.176, 2.578, 19.543], [5.328, 9.391, 23.763], [9.291, 4.14, 23.393], [5.334, 2.391, 23.769], [5.336, 5.895, 23.768], [8.139, 9.392, 23.828], [2.568, 4.145, 22.006], [1.448, 5.685, 20.038], [10.412, 4.08, 19.654], [10.54, 4.141, 21.807], [7.655, 6.052, 18.103], [7.015, 9.4, 14.34], [8.009, 5.084, 13.8], [6.316, 2.709, 14.671], [1.846, 2.425, 15.858], [2.908, 8.22, 15.808], [4.898, 4.142, 15.308], [9.864, 0.089, 13.005], [4.083, 2.912, 19.377], [9.87, 3.408, 13.122], [8.581, 7.939, 17.859], [0.757, 4.721, 11.974], [10.509, 2.167, 14.685], [9.201, 5.53, 19.116], [3.182, 5.2, 12.906], [0.785, 1.057, 17.256], [3.92, 1.31, 13.007], [7.486, 4.418, 11.378], [6.93, 6.801, 12.22], [6.8, 4.093, 18.158], [6.335, 5.695, 15.855], [2.075, 9.396, 14.521]]}, "run_times": ["melt and quench of 2 cells with the learned potential PET-MAD, 64 runs (165 atoms): 3,863 to 7,156 s each on 4 vCPUs (AMD EPYC).", "r²SCAN relaxation, 128 runs (165 atoms): 141 to 1,082 s each on 16 vCPUs (AMD EPYC, Intel Xeon).", "HSE06 single point, 4 runs (165 atoms): 471 to 678 s each on 16 vCPUs (AMD EPYC)."]}